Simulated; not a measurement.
{"series": "Ions by the loss of NEt2 from M(NEt2)2, in the gas", "what_changes": "the central atom, M", "about": "These values are gathered from the members' own records, and the series may have further members that aren't given here. A pair of members is compared in the methods that have both. The methods disagree on it if two put it in opposite orders, each by more than any stated margin, and it's otherwise too close to tell if one is within that margin. Signs are counted likewise. A percentage is null where the mean size is within the margin. Agreement between methods doesn't show that they're right.", "quantities": [{"quantity": "the threshold at 0 K of dissociative attachment, with the electron on what is lost, in eV", "methods_and_checks": ["A threshold is the least energy that an electron has to bring for the parts at rest, with no barrier or resonance calculated, and a negative one means that the step gives out energy. Single points in PySCF, in a triple-zeta basis with diffuse functions (quadruple zeta for CCSD(T)), on ωB97X-D3(BJ) structures, with a shared spin–orbit shift and, unless the value is vertical, zero-point energy. A member may never have been made. Each ion has the lowest form that any start reached. Other isomers weren't searched for, and may lie lower. Thresholds of attachment aren't checked against measurements."], "members": [{"member": "e⁻ + Ti(NEt2)2 → Ti(NEt2) + NEt2⁻", "note": "The doublet of Ti(NEt2) lies too close to its quartet to be sure of its spin. In B2GP-PLYP-D3(BJ), Ti(NEt2) slid away from the electronic state that it started in.", "ωB97M-V": 2.81, "PBE0-D3(BJ)": 2.84, "r²SCAN-D4": 2.82, "B2GP-PLYP-D3(BJ)": 2.98}, {"member": "e⁻ + Zr(NEt2)2 → Zr(NEt2) + NEt2⁻", "note": "The methods disagree on the spin of Zr(NEt2)2: the triplet is lower in r²SCAN-D4, by up to 0.04 eV. The relaxed Zr(NEt2)2 is taken as the singlet in every method. The methods disagree on the spin of Zr(NEt2): the quartet is lower in PBE0-D3(BJ) and r²SCAN-D4, by up to 0.11 eV. The relaxed Zr(NEt2) is taken as the doublet in every method. Its own record has more doubts.", "ωB97M-V": 3.12, "PBE0-D3(BJ)": 3.3, "r²SCAN-D4": 3.24, "B2GP-PLYP-D3(BJ)": 3.24}, {"member": "e⁻ + Hf(NEt2)2 → Hf(NEt2) + NEt2⁻", "ωB97M-V": 3.07, "PBE0-D3(BJ)": 3.05, "r²SCAN-D4": 2.88, "B2GP-PLYP-D3(BJ)": 3.24}, {"member": "e⁻ + Nb(NEt2)2 → Nb(NEt2) + NEt2⁻", "ωB97M-V": 3.01, "PBE0-D3(BJ)": 2.97, "r²SCAN-D4": 2.86, "B2GP-PLYP-D3(BJ)": 3.17}, {"member": "e⁻ + Ta(NEt2)2 → Ta(NEt2) + NEt2⁻", "note": "In the reference determinant of B2GP-PLYP-D3(BJ), Ta(NEt2) is a mixture of spins (⟨S²⟩ is 2.19, against 2.00 for a pure triplet), which makes B2GP-PLYP-D3(BJ) less sure.", "ωB97M-V": 3.27, "PBE0-D3(BJ)": 3.33, "r²SCAN-D4": 3.26, "B2GP-PLYP-D3(BJ)": 3.49}, {"member": "e⁻ + Zn(NEt2)2 → Zn(NEt2) + NEt2⁻", "ωB97M-V": 2.49, "PBE0-D3(BJ)": 2.42, "r²SCAN-D4": 2.33, "B2GP-PLYP-D3(BJ)": 2.5}, {"member": "e⁻ + Al(NEt2)2 → Al(NEt2) + NEt2⁻", "ωB97M-V": 1.11, "PBE0-D3(BJ)": 1.35, "r²SCAN-D4": 1.42, "B2GP-PLYP-D3(BJ)": 1.32}, {"member": "e⁻ + Ga(NEt2)2 → Ga(NEt2) + NEt2⁻", "ωB97M-V": 0.29, "PBE0-D3(BJ)": 0.4, "r²SCAN-D4": 0.42, "B2GP-PLYP-D3(BJ)": 0.41}, {"member": "e⁻ + Si(NEt2)2 → Si(NEt2) + NEt2⁻", "ωB97M-V": 2.87, "PBE0-D3(BJ)": 2.72, "r²SCAN-D4": 2.58, "B2GP-PLYP-D3(BJ)": 2.8}, {"member": "e⁻ + S(NEt2)2 → S(NEt2) + NEt2⁻", "ωB97M-V": 1.33, "PBE0-D3(BJ)": 1.28, "r²SCAN-D4": 1.07, "B2GP-PLYP-D3(BJ)": 1.24}], "agreement": {"margin": 0.05, "all methods": {"on_each_member's_sign": {"agree": 10, "disagree": 0}, "on_each_pair's_order": {"agree": 39, "disagree": 2, "too_close_to_tell": 4}}, "PBE0-D3(BJ) against ωB97M-V": {"on_each_member's_sign": {"agree": 10, "disagree": 0}, "on_each_pair's_order": {"agree": 41, "disagree": 2, "too_close_to_tell": 2}, "mean_difference": 0.029, "mean_absolute_difference_as_percent_of_the_mean_size": 4.1, "mean_absolute_difference_in_changes_between_members_as_percent_of_their_mean_size": 12.5}, "r²SCAN-D4 against ωB97M-V": {"on_each_member's_sign": {"agree": 10, "disagree": 0}, "on_each_pair's_order": {"agree": 39, "disagree": 2, "too_close_to_tell": 4}, "mean_difference": -0.049, "mean_absolute_difference_as_percent_of_the_mean_size": 7.0, "mean_absolute_difference_in_changes_between_members_as_percent_of_their_mean_size": 20.2}, "B2GP-PLYP-D3(BJ) against ωB97M-V": {"on_each_member's_sign": {"agree": 10, "disagree": 0}, "on_each_pair's_order": {"agree": 42, "disagree": 2, "too_close_to_tell": 1}, "mean_difference": 0.102, "mean_absolute_difference_as_percent_of_the_mean_size": 5.7, "mean_absolute_difference_in_changes_between_members_as_percent_of_their_mean_size": 11.2}}}, {"quantity": "the threshold at 0 K of dissociative ionisation, in eV", "methods_and_checks": ["A threshold is the least energy that an electron has to bring for the parts at rest, with no barrier or resonance calculated, and a negative one means that the step gives out energy. Single points in PySCF, in a triple-zeta basis with diffuse functions (quadruple zeta for CCSD(T)), on ωB97X-D3(BJ) structures, with a shared spin–orbit shift and, unless the value is vertical, zero-point energy. A member may never have been made. Each ion has the lowest form that any start reached. Other isomers weren't searched for, and may lie lower. The check that follows covers only the members that are marked as within it. On 16 measured thresholds of dissociative ionisation (of halomethanes, three hydrides and three carbonyls), ωB97M-V is off by a mean of 0.25 eV (2.1%), which passes the limit of 3% that was set beforehand, as do its trends."], "members": [{"member": "e⁻ + Ti(NEt2)2 → Ti(NEt2)⁺ (rearranged) + NEt2 + 2 e⁻", "note": "Ti(NEt2)⁺ has 2 new Ti–C contacts at a bonding distance (2.61 Å). So this value isn't comparable with an intact ion's.", "ωB97M-V": 8.93, "PBE0-D3(BJ)": 8.96, "r²SCAN-D4": 9.02, "B2GP-PLYP-D3(BJ)": 9.13}, {"member": "e⁻ + Zr(NEt2)2 → Zr(NEt2)⁺ (rearranged) + NEt2 + 2 e⁻", "note": "Zr(NEt2)⁺ has 1 new Zr–C contact at a bonding distance (2.59 Å) and 1 new Zr–H contact at a bonding distance (2.26 Å). So this value isn't comparable with an intact ion's. The methods disagree on the spin of Zr(NEt2)2: the triplet is lower in r²SCAN-D4, by up to 0.04 eV. The relaxed Zr(NEt2)2 is taken as the singlet in every method. In ωB97M-V, Zr(NEt2)2 is a mixture of spins (⟨S²⟩ is 0.55, against 0.00 for a pure singlet), and no energy is corrected for that.", "ωB97M-V": 9.35, "PBE0-D3(BJ)": 9.17, "r²SCAN-D4": 9.12, "B2GP-PLYP-D3(BJ)": 9.36}, {"member": "e⁻ + Hf(NEt2)2 → Hf(NEt2)⁺ + NEt2 + 2 e⁻", "ωB97M-V": 9.48, "PBE0-D3(BJ)": 9.35, "r²SCAN-D4": 9.18, "B2GP-PLYP-D3(BJ)": 9.57}, {"member": "e⁻ + Nb(NEt2)2 → Nb(NEt2)⁺ (rearranged) + NEt2 + 2 e⁻", "note": "Nb(NEt2)⁺ has 2 new Nb–C contacts at a bonding distance (2.71, 2.73 Å). So this value isn't comparable with an intact ion's.", "ωB97M-V": 9.22, "PBE0-D3(BJ)": 9.24, "r²SCAN-D4": 9.21, "B2GP-PLYP-D3(BJ)": 9.42}, {"member": "e⁻ + Ta(NEt2)2 → Ta(NEt2)⁺ (rearranged) + NEt2 + 2 e⁻", "note": "Ta(NEt2)⁺ has 1 new Ta–H contact at a bonding distance (2.31 Å). So this value isn't comparable with an intact ion's. The doublet of Ta(NEt2)⁺ lies too close to its quartet to be sure of its spin.", "ωB97M-V": 10.37, "PBE0-D3(BJ)": 10.01, "r²SCAN-D4": 9.99, "B2GP-PLYP-D3(BJ)": 10.43}, {"member": "e⁻ + Zn(NEt2)2 → Zn(NEt2)⁺ + NEt2 + 2 e⁻", "note": "In ωB97M-V the form found of Zn(NEt2)⁺ lies 1.62 eV above Zn and NEt2⁺ (rearranged), so it's at best metastable, and a loose complex of those would be lower.", "ωB97M-V": 10.25, "PBE0-D3(BJ)": 9.95, "r²SCAN-D4": 9.91, "B2GP-PLYP-D3(BJ)": 10.26}, {"member": "e⁻ + Al(NEt2)2 → Al(NEt2)⁺ + NEt2 + 2 e⁻", "ωB97M-V": 9.44, "PBE0-D3(BJ)": 9.4, "r²SCAN-D4": 9.36, "B2GP-PLYP-D3(BJ)": 9.55}, {"member": "e⁻ + Ga(NEt2)2 → Ga(NEt2)⁺ + NEt2 + 2 e⁻", "ωB97M-V": 8.14, "PBE0-D3(BJ)": 8.08, "r²SCAN-D4": 8.17, "B2GP-PLYP-D3(BJ)": 8.34}, {"member": "e⁻ + Si(NEt2)2 → Si(NEt2)⁺ + NEt2 + 2 e⁻", "ωB97M-V": 9.42, "PBE0-D3(BJ)": 9.43, "r²SCAN-D4": 9.36, "B2GP-PLYP-D3(BJ)": 9.51}, {"member": "e⁻ + S(NEt2)2 → S(NEt2)⁺ + NEt2 + 2 e⁻", "ωB97M-V": 9.42, "PBE0-D3(BJ)": 9.38, "r²SCAN-D4": 9.15, "B2GP-PLYP-D3(BJ)": 9.34}], "agreement": {"margin": 0.05, "all methods": {"on_each_member's_sign": {"agree": 10, "disagree": 0}, "on_each_pair's_order": {"agree": 35, "disagree": 3, "too_close_to_tell": 7}}, "PBE0-D3(BJ) against ωB97M-V": {"on_each_member's_sign": {"agree": 10, "disagree": 0}, "on_each_pair's_order": {"agree": 38, "disagree": 2, "too_close_to_tell": 5}, "mean_difference": -0.105, "mean_absolute_difference_as_percent_of_the_mean_size": 1.2, "mean_absolute_difference_in_changes_between_members_as_percent_of_their_mean_size": 22.6}, "r²SCAN-D4 against ωB97M-V": {"on_each_member's_sign": {"agree": 10, "disagree": 0}, "on_each_pair's_order": {"agree": 35, "disagree": 3, "too_close_to_tell": 7}, "mean_difference": -0.155, "mean_absolute_difference_as_percent_of_the_mean_size": 1.9, "mean_absolute_difference_in_changes_between_members_as_percent_of_their_mean_size": 29.3}, "B2GP-PLYP-D3(BJ) against ωB97M-V": {"on_each_member's_sign": {"agree": 10, "disagree": 0}, "on_each_pair's_order": {"agree": 38, "disagree": 2, "too_close_to_tell": 5}, "mean_difference": 0.089, "mean_absolute_difference_as_percent_of_the_mean_size": 1.1, "mean_absolute_difference_in_changes_between_members_as_percent_of_their_mean_size": 16.0}}}, {"quantity": "the threshold at 0 K of dissociative attachment, with the electron on what remains, in eV", "methods_and_checks": ["A threshold is the least energy that an electron has to bring for the parts at rest, with no barrier or resonance calculated, and a negative one means that the step gives out energy. Single points in PySCF, in a triple-zeta basis with diffuse functions (quadruple zeta for CCSD(T)), on ωB97X-D3(BJ) structures, with a shared spin–orbit shift and, unless the value is vertical, zero-point energy. A member may never have been made. Each ion has the lowest form that any start reached. Other isomers weren't searched for, and may lie lower. Thresholds of attachment aren't checked against measurements."], "members": [{"member": "e⁻ + Ti(NEt2)2 → Ti(NEt2)⁻ + NEt2", "ωB97M-V": 2.73, "PBE0-D3(BJ)": 2.9, "r²SCAN-D4": 3.01, "B2GP-PLYP-D3(BJ)": 2.99}, {"member": "e⁻ + Zr(NEt2)2 → Zr(NEt2)⁻ + NEt2", "note": "The methods disagree on the spin of Zr(NEt2)2: the triplet is lower in r²SCAN-D4, by up to 0.04 eV. The relaxed Zr(NEt2)2 is taken as the singlet in every method. In ωB97M-V, Zr(NEt2)2 is a mixture of spins (⟨S²⟩ is 0.55, against 0.00 for a pure singlet), and no energy is corrected for that. Its own record has more doubts.", "ωB97M-V": 3.34, "PBE0-D3(BJ)": 3.32, "r²SCAN-D4": 3.22, "B2GP-PLYP-D3(BJ)": 3.58}, {"member": "e⁻ + Nb(NEt2)2 → Nb(NEt2)⁻ + NEt2", "note": "In the reference determinant of B2GP-PLYP-D3(BJ), Nb(NEt2)⁻ is a mixture of spins (⟨S²⟩ is 4.11, against 3.75 for a pure quartet), which makes B2GP-PLYP-D3(BJ) less sure.", "ωB97M-V": 3.06, "PBE0-D3(BJ)": 3.19, "r²SCAN-D4": 3.13, "B2GP-PLYP-D3(BJ)": 3.37}, {"member": "e⁻ + Ta(NEt2)2 → Ta(NEt2)⁻ + NEt2", "ωB97M-V": 3.75, "PBE0-D3(BJ)": 3.63, "r²SCAN-D4": 3.63, "B2GP-PLYP-D3(BJ)": 4.05}, {"member": "e⁻ + Zn(NEt2)2 → Zn(NEt2)⁻ + NEt2", "ωB97M-V": 1.81, "PBE0-D3(BJ)": 1.73, "r²SCAN-D4": 1.67, "B2GP-PLYP-D3(BJ)": 1.89}, {"member": "e⁻ + Si(NEt2)2 → Si(NEt2)⁻ + NEt2", "note": "The singlet of Si(NEt2)⁻ lies too close to its triplet to be sure of its spin.", "ωB97M-V": 3.47, "PBE0-D3(BJ)": 3.06, "r²SCAN-D4": 2.87, "B2GP-PLYP-D3(BJ)": 3.39}, {"member": "e⁻ + S(NEt2)2 → S(NEt2)⁻ + NEt2", "ωB97M-V": 0.75, "PBE0-D3(BJ)": 0.75, "r²SCAN-D4": 0.54, "B2GP-PLYP-D3(BJ)": 0.74}], "agreement": {"margin": 0.05, "all methods": {"on_each_member's_sign": {"agree": 7, "disagree": 0}, "on_each_pair's_order": {"agree": 18, "disagree": 3}}, "PBE0-D3(BJ) against ωB97M-V": {"on_each_member's_sign": {"agree": 7, "disagree": 0}, "on_each_pair's_order": {"agree": 19, "disagree": 2}, "mean_difference": -0.0471, "mean_absolute_difference_as_percent_of_the_mean_size": 4.9, "mean_absolute_difference_in_changes_between_members_as_percent_of_their_mean_size": 17.9}, "r²SCAN-D4 against ωB97M-V": {"on_each_member's_sign": {"agree": 7, "disagree": 0}, "on_each_pair's_order": {"agree": 18, "disagree": 3}, "mean_difference": -0.12, "mean_absolute_difference_as_percent_of_the_mean_size": 8.1, "mean_absolute_difference_in_changes_between_members_as_percent_of_their_mean_size": 24.9}, "B2GP-PLYP-D3(BJ) against ωB97M-V": {"on_each_member's_sign": {"agree": 7, "disagree": 0}, "on_each_pair's_order": {"agree": 19, "disagree": 1, "too_close_to_tell": 1}, "mean_difference": 0.157, "mean_absolute_difference_as_percent_of_the_mean_size": 6.8, "mean_absolute_difference_in_changes_between_members_as_percent_of_their_mean_size": 15.2}}}]}